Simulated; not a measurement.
{"formula": "Hg2GeSiAs4", "space_group": "I-4", "property": "point defect", "of": {"defect": "Li on Hg's site", "site": ["Hg", "2c", 0, 0.5, 0.25]}, "method": {"name": "r²SCAN+rVV10 supercell at one k-point, searched from several starting structures in PBEsol, corrected for its size, and set against HSE06's band edges", "program": "VASP 6.6.1, with our DFT code for the band edges and the permittivity, and pydefect 0.10.1 for the correction", "known_error": "Twenty-four acceptors' levels were 0.26 eV from measured ones on average, and mostly too deep; formation energies were 0.5 eV off for Schottky and Frenkel pairs, nearly all in halides, and a like calculation of neutral oxygen vacancies was 0.8 eV off; those tests had no host whose gap r²SCAN closes."}, "caution": "Some of these results are doubtful; see the notes after them.", "values": {"host_band_gap_eV": 0.09, "stable_charges": [0, -1], "transition_levels": [{"charges": "0/-1", "above_valence_band_eV": 0.04, "below_conduction_band_eV": 0.05, "kind": "shallow acceptor"}], "formation_energy_with_fermi_level_at_valence_band_top_eV": {"0": 0.12, "-1": 0.16}, "formation_energy_with_fermi_level_in_mid_gap_eV": 0.11, "growth_for_these_energies": {"favours_the_defect": "most", "chemical_potentials_from_elements_at_0_K_eV": {"Li": -1.21, "Hg": 0.0}, "in_equilibrium_with": ["the phases into which the crystal would decompose, in its place", "elemental Hg", "solid GeAs₂ from the Materials Project", "solid SiAs₂ from the Materials Project", "solid GeAs from the Materials Project", "solid Li₃Si₃As₇ (structure by analogy)"]}}, "structure": {"cell": {"a": 5.916, "c": 11.156}, "sites": [["Hg", "2a", 0, 0, 0], ["Hg", "2c", 0, 0.5, 0.25], ["Ge", "2b", 0, 0, 0.5], ["Si", "2d", 0, 0.5, 0.75], ["As", "8g", 0.2171, 0.2558, 0.6277]], "relaxed_in": "r²SCAN+rVV10", "starting_structure": "a calculated one from the Open Quantum Materials Database"}, "ground_state": {"method": "r²SCAN+rVV10", "program": "our DFT code", "energy_above_hull_meV_per_atom": 47, "magnetic_order": "none"}, "notes_on_the_results": {"notes": ["Charges from +1 to −1 were calculated, in a supercell of 48 atoms whose images lie 10.9 Å apart. There, at one mean-value k-point, away from Γ, VASP relaxed eight defect structures with PBEsol, and then, with r²SCAN+rVV10, the best at each charge that the defect held. A relaxation stops, often at its first step in the second functional, once it is predicted to gain under 4 meV more in the first or 8 meV in the second, and that gain is counted. One that runs out of steps may have up to 50 meV left. The size correction (after Kumagai and Oba) uses a static permittivity of 24, from our DFT code's perturbation theory with r²SCAN. That functional gives this crystal next to no gap, so the permittivity is a rough one, from a coarse k-mesh that avoids the points of high symmetry. Of two sites it is on the one that is lowest at a charge of −1, by 0.06 eV in PBEsol. Its other charges were started only there, and on another site its levels may differ.", "Aligned by the mean electrostatic potential, HSE06's valence-band top lies 0.12 eV below r²SCAN+rVV10's, and its conduction-band bottom 0.05 eV below r²SCAN+rVV10's, whose gap is 0.02 eV with the supercell's settings. Since its bands meet or nearly do, r²SCAN+rVV10's edges needn't be the same states as HSE06's, so whatever rests on them is rough. Spin–orbit coupling is left out, and may narrow that gap by up to a few tenths of an eV. Unless it is said below, a deep level stays put while those edges move, so its depth changes by that edge's shift.", "The level (0/−1) is shallow: no deeper state of its hole was found by a search that began in PBEsol, and a hydrogen-like model with a calculated band mass of 1.7 free-electron masses binds it by roughly 0.04 eV.", "At a charge of −1, it has 4 As at 2.50 Å, where Hg had 4 As at 2.64 Å.", "These energies put the crystal 47 meV per atom above its competing phases of other formulas, so it is taken as level with them, which narrows the chemical potentials' range or fixes them.", "The level (0/−1) lies so near the conduction-band bottom that the charge −1 may not be stable. With so narrow a gap in r²SCAN the bands are far from parabolic, so the band mass is rough, and so is a shallow level's depth. Only the nearest neighbours are listed, so longer bonds may be left out.", "The remaining notes are on the crystal's structure and ground state.", "The ground state's bands, in r²SCAN+rVV10, touch or overlap only slightly, and that functional can close a real gap."]}, "run_times": {"this_property": ["Our DFT code, r²SCAN single point, 2 runs (8 atoms): 8 s (4×4×4 k-mesh) and 14 s (200 k-points) on 4 vCPUs (AMD EPYC).", "Our DFT code, r²SCAN single point with band energies, 5 runs (8 atoms): from 7 s (5×5×5 k-mesh, bands at 4 k-points) to 30 s (128 k-points, bands at 98 k-points) on 4 vCPUs (AMD EPYC), summing to 80 s.", "Our DFT code, r²SCAN single point with band energies (8 atoms, 128 k-points, bands at 545 k-points): 30 s on 16 vCPUs (AMD EPYC).", "Our DFT code, HSE06 single point with band energies, 4 runs (8 atoms, 75 k-points, bands at 3 k-points): 66 s to 1.8 min each on 16 vCPUs (AMD EPYC), summing to 5.3 min.", "Our DFT code, r²SCAN DFPT permittivity and Born charges with their ground state (8 atoms, 4×4×4 k-mesh): 3.0 min on 16 vCPUs (AMD EPYC).", "Our DFT code, r²SCAN DFPT Γ-point phonons with their ground state (8 atoms, 4×4×4 k-mesh): 11 min on 16 vCPUs (AMD EPYC).", "pydefect, finite-size charge corrections, 7 runs: 2 s each on 4 vCPUs (AMD EPYC), summing to 14 s.", "Its runs, timed or not, include those on the perfect crystal, and any on an element, but not those behind its hull of competing phases."]}}